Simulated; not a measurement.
{"formula": "Mg2ZnSnF8", "space_group": "Cmmm", "property": "dielectric response", "method": {"name": "r²SCAN perturbation theory, at 0 K", "program": "dft", "known_error": "In our tests against measurements, in r²SCAN, electronic permittivities of main-group and closed-shell compounds were typically 4% too high (65 crystals), and static ones under 20 were 4% off (85, mostly measured at room temperature)."}, "notes": ["The indices and the reflectance, at normal incidence, hold well below the gap and above the vibrations, and the polarisability is by Clausius and Mossotti's relation. A single permittivity is a mean over directions, and the single index and the reflectance follow from the mean electronic permittivity. The principal indices are listed lowest first, and the birefringence is their spread.", "Tensors have x along a and y in the plane of a and b, and a Born tensor is that of the atom at its site's listed position, with a row for each direction of the field. An element's sites are numbered in the structure's order.", "The listed frequencies are harmonic, at Γ and transverse, with each degenerate set given once. Stability away from Γ wasn't calculated.", "The values leave out spin–orbit coupling.", "The remaining notes are on the crystal's structure and ground state.", "The gap of a halide in r²SCAN is typically 25 to 35% too narrow, by our tests."], "values": {"static_permittivity": 13.1, "electronic_permittivity": 2.53, "ionic_permittivity": 10.6, "refractive_index": 1.59, "principal_refractive_indices": [1.555, 1.587, 1.624], "birefringence": 0.069, "reflectance_below_the_gap": 0.052, "electronic_polarisability_Å3_per_formula_unit": 12.5, "static_permittivity_tensor": [[8.15, 0, 0], [0, 15.3, 0], [0, 0, 15.8]], "electronic_permittivity_tensor": [[2.42, 0, 0], [0, 2.52, 0], [0, 0, 2.64]], "born_charges_e": [{"site": "Mg", "mean": 2.23, "tensor": [[2.39, 0, 0], [0, 2.18, 0], [0, 0, 2.12]]}, {"site": "Zn", "mean": 2.25, "tensor": [[1.81, 0, 0], [0, 2.12, 0], [0, 0, 2.83]]}, {"site": "Sn", "mean": 3.03, "tensor": [[2.4, 0, 0], [0, 3.21, 0], [0, 0, 3.47]]}, {"site": "F1", "mean": -1.15, "tensor": [[-0.81, 0, 0], [0, -1.45, 0], [0, 0, -1.19]]}, {"site": "F2", "mean": -1.26, "tensor": [[-0.74, 0, 0], [0, -2.26, 0], [0, 0, -0.78]]}, {"site": "F3", "mean": -1.23, "tensor": [[-1.47, 0, -0.39], [0, -0.57, 0], [-0.39, 0, -1.65]]}], "infrared_active_frequencies_cm-1": [49, 56, 118, 118, 159, 159, 162, 201, 213, 258, 284, 290, 331, 347, 351, 429, 450], "permittivity_that_each_adds": [0.62, 0.35, 0.0, 1.33, 0.01, 2.25, 3.44, 0.76, 0.0, 0.03, 0.1, 0.63, 0.16, 0.44, 0.01, 0.02, 0.41], "other_optical_frequencies_cm-1": [45, 133, 146, 154, 200, 210, 249, 262, 265, 286, 318, 335, 423, 437, 460, 491], "highest_polar_longitudinal_frequency_cm-1": 574}, "structure": {"cell": {"a": 6.832, "b": 6.98, "c": 6.494}, "sites": [["Mg", "4k", 0, 0, 0.2362], ["Zn", "2b", 0.5, 0, 0], ["Sn", "2c", 0.5, 0, 0.5], ["F", "4i", 0, 0.1946, 0], ["F", "4j", 0, 0.1689, 0.5], ["F", "8o", 0.2877, 0, 0.216]], "relaxed_in": "r²SCAN", "starting_structure": "a calculated one from the Alexandria database"}, "ground_state": {"method": "r²SCAN", "program": "dft", "energy_above_hull_meV_per_atom": 103, "magnetic_order": "none"}, "notes_on_the_results": {"notes": ["Of the 10.6 that the ions add to the mean permittivity, 3.44 comes from the vibration at 162 cm⁻¹ (kinetic energy 63% F, 24% Sn and 13% Zn), 2.25 from that at 159 cm⁻¹ (90% F) and 1.33 from that at 118 cm⁻¹ (42% Sn, 31% F and 21% Mg). The lowest vibration that adds 0.1 or more is at 49 cm⁻¹ (52% Sn, 31% F and 16% Zn), and adds 0.62. The polar vibrations' mean frequency, weighted by what each adds and taken over inverse squares, is 121 cm⁻¹.", "The lowest optical vibration's kinetic energy is 100% F, and the highest one's 100% F.", "The structure's symmetry forbids piezoelectricity."]}, "run_times": {"this_property": ["r²SCAN DFPT Γ-point phonons, permittivity and Born charges with their ground state (12 atoms, 72 k-points, further k-points of its own for the field's response): 22 s on 16 vCPUs (Intel Xeon)."]}}